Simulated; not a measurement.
{"material": "amorphous Ta₀.₇Lu₀.₃O₂.₂ on SiGe", "family": "amorphous insulators on silicon, germanium and other cubic channels", "design": {"channel": "SiGe", "host": "Ta", "guest": "Lu", "share": 0.3, "nitrogen": 0}, "what": "one periodic stack of amorphous Ta₀.₇Lu₀.₃O₂.₂ and SiGe(001), with two interfaces", "formula": "Lu11Ta25Ge44O95Si44", "method": "A stack is periodic, with two abrupt interfaces on SiGe(001), and has no native oxide, interlayer, hydrogen or fixed charge. The insulator has just enough extra anions to take the electrons of the faces' cut bonds. The channel is an unstrained, ordered cell of eight atoms, and not a random alloy. The insulator was melted and quenched between the faces by the learned potential PET-MAD, with every mass set to 25 u, under restraints that keep the channel whole, its back bonds free of anions, the anions apart and the film unpolarised. Then r²SCAN relaxed it for up to about eight steps at one k-point, with the channel's inner planes held, and lined up the two sides by the potentials at their atoms. The insulator's edges are medians over 5 cells of the glass alone, which PET-MAD quenched and r²SCAN relaxed. They are from PBE0 with 1/ε∞ of exact exchange, in one snapshot of PET-MAD's zero-point and 300 K vibrations. The channel's edges are HSE06's at r²SCAN's lattice, with the valence edge raised as spin–orbit coupling raises r²SCAN's. The code is our DFT code, but for the channel's lattice and spin–orbit shift and the glass's ε∞, which are VASP's.", "check_against_measurements": {"summary": "This method failed its check, against internal photoemission from one group on 12 channels and photoemission from seven groups on silicon. Between channels, a change in the insulator's conduction edge over the channel's valence edge was 0.68 eV off (root mean square), where 0.5 was allowed and predicting no change gives 0.70. A change of insulator was 0.69 eV off for electrons, against 0.64, and 0.87 for holes, against 0.92. Without silica, both were about twice as far off as predicting no change. Against internal photoemission, the conduction edges of insulators other than silica lay 0.5 eV too low on silicon, on average, and 0.5 eV too high on germanium. Barriers for holes were 0.7 eV too high on average, and Al₂O₃'s and HfO₂'s on silicon 0.9 to 2.3 eV too high. Nine of the alloy channels weren't compared, SiGe among them. The channel's gap, which the barrier for electrons subtracts, is unchecked, as are the density, the permittivity and the bonds.", "properties": {}}, "caveats": ["The potential feels no long-range field, and it sets where the ions near the interface end up, and so the interface's dipole. Melting eight pairs again in r²SCAN moved their mean barriers by up to 0.7 eV, and the standard errors leave that out.", "A stack has a gap if r²SCAN gives it over 0.3 eV at its one k-point. The others are averaged in, and the mean is unsound if they are the majority.", "By our own rule, a cell is partly crystallised if its cations' strongest Bragg peak is over half a perfect crystal's. Glassy ones have 0.15 to 0.4 of it, and some lie between.", "The hybrid's gaps of these glasses can miss those of real films by about 2 eV either way. Silica's is 9.9 eV against a measured 8.9 (Afanas'ev and Stesmans, 2000)."], "this_stack": {"electron_barrier_ev": 1.412, "hole_barrier_ev": 3.305, "r2scan_gap_at_one_k_point_ev": 1.041}, "mean_of_all_stacks": {"electron_barrier_ev": 1.178, "hole_barrier_ev": 3.538, "percent_with_a_gap": 100.0}, "partly_crystallised": false, "strongest_bragg_peak_of_the_cations": 0.349, "mean_atom_of_the_channel_faces": {"bonds_to_insulator_anions": 2.0, "bonds_to_insulator_cations": 0.0, "bonds_along_the_face": 0.0, "share_with_under_four_bonds": 0.0}, "largest_force_left_ev_angstrom": 0.251, "quench_ps": 13.8, "structure_from_learned_potential": {"lattice_angstrom": [[11.106, 0.0, 0.0], [0.0, 11.106, 0.0], [0.0, 0.0, 31.146]], "sites_fractional": [["Si", 0.972, 0.9883, 0.449], ["Ge", 0.2552, 0.2668, 0.4428], ["Si", 0.0224, 0.4992, 0.4484], ["Ge", 0.2155, 0.7231, 0.444], ["Si", 0.5149, 0.0082, 0.4498], ["Ge", 0.7098, 0.2324, 0.4466], ["Si", 0.4714, 0.4722, 0.4487], ["Ge", 0.7812, 0.7648, 0.4426], ["Si", 0.1203, 0.3776, 0.3974], ["Ge", 0.3776, 0.1164, 0.4037], ["Si", 0.1083, 0.8764, 0.4032], ["Ge", 0.3749, 0.619, 0.4031], ["Si", 0.6054, 0.3726, 0.4009], ["Ge", 0.87, 0.1255, 0.403], ["Si", 0.6193, 0.8717, 0.4038], ["Ge", 0.887, 0.6115, 0.4018], ["Si", 0.9981, 0.2466, 0.3572], ["Ge", 0.2427, 0.9968, 0.3589], ["Si", 0.0001, 0.7466, 0.3566], ["Ge", 0.2483, 0.5014, 0.3554], ["Si", 0.4957, 0.2434, 0.3563], ["Ge", 0.7428, 0.9989, 0.3577], ["Si", 0.5008, 0.7463, 0.3587], ["Ge", 0.7428, 0.4973, 0.3587], ["Si", 0.1223, 0.125, 0.312], ["Ge", 0.3778, 0.375, 0.312], ["Si", 0.1223, 0.625, 0.312], ["Ge", 0.3778, 0.875, 0.312], ["Si", 0.6223, 0.125, 0.312], ["Ge", 0.8778, 0.375, 0.312], ["Si", 0.6223, 0.625, 0.312], ["Ge", 0.8778, 0.875, 0.312], ["Si", 0.0027, 0.0, 0.2674], ["Ge", 0.2472, 0.25, 0.2674], ["Si", 0.0027, 0.5, 0.2674], ["Ge", 0.2472, 0.75, 0.2674], ["Si", 0.5027, 0.0, 0.2674], ["Ge", 0.7472, 0.25, 0.2674], ["Si", 0.5027, 0.5, 0.2674], ["Ge", 0.7472, 0.75, 0.2674], ["Si", 0.1223, 0.375, 0.2229], ["Ge", 0.3778, 0.125, 0.2229], ["Si", 0.1223, 0.875, 0.2229], ["Ge", 0.3778, 0.625, 0.2229], ["Si", 0.6223, 0.375, 0.2229], ["Ge", 0.8778, 0.125, 0.2229], ["Si", 0.6223, 0.875, 0.2229], ["Ge", 0.8778, 0.625, 0.2229], ["Si", 0.0027, 0.25, 0.1783], ["Ge", 0.2472, 0.0, 0.1783], ["Si", 0.0027, 0.75, 0.1783], ["Ge", 0.2472, 0.5, 0.1783], ["Si", 0.5027, 0.25, 0.1783], ["Ge", 0.7472, 0.0, 0.1783], ["Si", 0.5027, 0.75, 0.1783], ["Ge", 0.7472, 0.5, 0.1783], ["Si", 0.1223, 0.125, 0.1337], ["Ge", 0.3778, 0.375, 0.1337], ["Si", 0.1223, 0.625, 0.1337], ["Ge", 0.3778, 0.875, 0.1337], ["Si", 0.6223, 0.125, 0.1337], ["Ge", 0.8778, 0.375, 0.1337], ["Si", 0.6223, 0.625, 0.1337], ["Ge", 0.8778, 0.875, 0.1337], ["Si", 0.0015, 0.0042, 0.0912], ["Ge", 0.2492, 0.2445, 0.0883], ["Si", 0.9971, 0.5087, 0.0898], ["Ge", 0.251, 0.743, 0.0899], ["Si", 0.5038, 0.002, 0.0877], ["Ge", 0.743, 0.2507, 0.0901], ["Si", 0.502, 0.5038, 0.0892], ["Ge", 0.7448, 0.7474, 0.0858], ["Si", 0.1157, 0.377, 0.0504], ["Ge", 0.3871, 0.1285, 0.0403], ["Si", 0.1236, 0.8747, 0.0514], ["Ge", 0.383, 0.6275, 0.0425], ["Si", 0.6184, 0.3762, 0.0461], ["Ge", 0.8779, 0.13, 0.0483], ["Si", 0.6144, 0.8738, 0.0413], ["Ge", 0.8801, 0.6272, 0.0389], ["Si", 0.9771, 0.2776, 0.0068], ["Ge", 0.2621, 0.9743, 0.0053], ["Si", 0.9911, 0.7866, 0.0025], ["Ge", 0.2579, 0.4766, 0.0052], ["Si", 0.4826, 0.2855, 0.9977], ["Ge", 0.7694, 0.9893, 0.0042], ["Si", 0.4761, 0.7691, 0.9942], ["Ge", 0.76, 0.4725, 0.9971], ["Lu", 0.2078, 0.8527, 0.908], ["O", 0.9674, 0.5136, 0.6999], ["Ta", 0.6339, 0.3384, 0.904], ["O", 0.1749, 0.9952, 0.9574], ["Lu", 0.152, 0.5808, 0.7061], ["O", 0.2243, 0.4105, 0.7526], ["O", 0.7817, 0.2246, 0.7121], ["O", 0.45, 0.95, 0.4908], ["O", 0.6359, 0.4766, 0.8635], ["O", 0.6678, 0.4147, 0.5831], ["O", 0.7282, 0.8254, 0.7432], ["Ta", 0.9424, 0.5654, 0.8345], ["O", 0.7675, 0.6977, 0.4946], ["Ta", 0.3795, 0.8405, 0.5352], ["O", 0.3091, 0.2337, 0.5951], ["O", 0.1412, 0.6735, 0.6407], ["O", 0.8364, 0.6721, 0.6497], ["O", 0.6662, 0.278, 0.7992], ["Ta", 0.8201, 0.7407, 0.5502], ["O", 0.2564, 0.6662, 0.891], ["O", 0.9614, 0.9211, 0.6297], ["Ta", 0.6107, 0.7715, 0.7902], ["O", 0.3342, 0.8539, 0.8246], ["O", 0.7359, 0.9863, 0.6679], ["Ta", 0.9194, 0.7513, 0.9096], ["O", 0.3781, 0.9836, 0.5731], ["Lu", 0.8125, 0.0364, 0.6059], ["O", 0.1855, 0.5024, 0.9548], ["O", 0.2718, 0.2613, 0.8151], ["O", 0.8108, 0.8817, 0.9053], ["O", 0.8115, 0.6728, 0.9454], ["O", 0.5104, 0.4568, 0.7764], ["O", 0.829, 0.6737, 0.8616], ["O", 0.398, 0.2318, 0.7483], ["O", 0.3555, 0.5422, 0.702], ["O", 0.5103, 0.8769, 0.6875], ["O", 0.727, 0.6306, 0.58], ["O", 0.1578, 0.501, 0.5502], ["O", 0.1946, 0.2456, 0.495], ["Lu", 0.3694, 0.102, 0.6989], ["O", 0.7486, 0.4069, 0.6658], ["O", 0.1139, 0.6072, 0.4635], ["O", 0.571, 0.9517, 0.7844], ["O", 0.2732, 0.7838, 0.4921], ["Ta", 0.3358, 0.2497, 0.8727], ["O", 0.1953, 0.4486, 0.6395], ["O", 0.6842, 0.4717, 0.9445], ["O", 0.6199, 0.0214, 0.8719], ["O", 0.8743, 0.3615, 0.9852], ["Ta", 0.1235, 0.3222, 0.798], ["O", 0.7156, 0.2111, 0.6249], ["O", 0.3945, 0.911, 0.9067], ["O", 0.6142, 0.1089, 0.4627], ["Ta", 0.1497, 0.2858, 0.6323], ["O", 0.4948, 0.1438, 0.6454], ["O", 0.5725, 0.7807, 0.8508], ["O", 0.2868, 0.7378, 0.5751], ["O", 0.9715, 0.4072, 0.4832], ["Ta", 0.1917, 0.519, 0.8954], ["O", 0.0523, 0.7612, 0.9549], ["O", 0.7733, 0.8906, 0.5648], ["O", 0.741, 0.0583, 0.9544], ["O", 0.3017, 0.9621, 0.7367], ["Ta", 0.6856, 0.2598, 0.5578], ["Lu", 0.4858, 0.6797, 0.6908], ["Lu", 0.8438, 0.6533, 0.7293], ["Lu", 0.3016, 0.3516, 0.5391], ["O", 0.4068, 0.0904, 0.8404], ["O", 0.1734, 0.0305, 0.8732], ["O", 0.0129, 0.07, 0.4881], ["Ta", 0.6868, 0.4409, 0.7981], ["O", 0.5443, 0.6013, 0.6293], ["O", 0.2189, 0.7123, 0.7495], ["Ta", 0.6459, 0.2457, 0.6769], ["O", 0.663, 0.6168, 0.697], ["O", 0.3757, 0.5023, 0.5788], ["O", 0.754, 0.2328, 0.892], ["O", 0.0858, 0.9247, 0.7913], ["O", 0.0492, 0.1724, 0.8152], ["O", 0.7046, 0.6293, 0.7915], ["O", 0.5123, 0.7503, 0.5417], ["O", 0.3645, 0.3786, 0.4661], ["Ta", 0.7038, 0.5576, 0.6405], ["Ta", 0.6397, 0.9497, 0.7125], ["O", 0.9958, 0.2904, 0.6615], ["O", 0.8899, 0.8876, 0.992], ["Ta", 0.469, 0.9358, 0.8574], ["Lu", 0.001, 0.2416, 0.5179], ["Ta", 0.4013, 0.4034, 0.7362], ["O", 0.0331, 0.8501, 0.8726], ["O", 0.5585, 0.2643, 0.954], ["Ta", 0.9012, 0.3567, 0.7072], ["O", 0.8445, 0.1885, 0.5595], ["O", 0.783, 0.45, 0.7479], ["Lu", 0.5485, 0.5631, 0.5556], ["O", 0.4918, 0.2671, 0.5481], ["O", 0.4841, 0.7196, 0.7599], ["O", 0.8513, 0.0158, 0.8364], ["O", 0.0045, 0.3187, 0.7527], ["O", 0.5379, 0.7108, 0.9532], ["O", 0.1472, 0.2838, 0.8878], ["O", 0.3091, 0.1689, 0.9241], ["Ta", 0.0208, 0.0147, 0.8393], ["O", 0.0234, 0.5961, 0.8906], ["O", 0.5067, 0.2756, 0.8699], ["O", 0.7195, 0.2965, 0.4993], ["Ta", 0.4509, 0.1328, 0.5866], ["Ta", 0.1264, 0.1428, 0.9211], ["O", 0.9696, 0.6352, 0.7828], ["Ta", 0.9861, 0.7619, 0.6418], ["Ta", 0.2359, 0.8583, 0.7754], ["O", 0.9689, 0.7165, 0.5759], ["Ta", 0.2301, 0.5829, 0.5923], ["O", 0.0896, 0.2616, 0.5774], ["O", 0.881, 0.8802, 0.4636], ["O", 0.2215, 0.1825, 0.6723], ["O", 0.9998, 0.7544, 0.7015], ["O", 0.8454, 0.4332, 0.8291], ["O", 0.0625, 0.2154, 0.9715], ["Lu", 0.6563, 0.6454, 0.9053], ["O", 0.519, 0.3571, 0.6917], ["O", 0.353, 0.8485, 0.9859], ["O", 0.5324, 0.5228, 0.4908], ["O", 0.6171, 0.0957, 0.5695], ["Lu", 0.5339, 0.148, 0.7915], ["O", 0.3286, 0.4239, 0.8812], ["O", 0.5796, 0.114, 0.7209], ["O", 0.0999, 0.4619, 0.8336], ["Ta", 0.7768, 0.0483, 0.894], ["O", 0.3705, 0.3732, 0.9871], ["O", 0.9665, 0.0889, 0.9008]]}, "structure_after_r2scan": {"lattice_angstrom": [[11.106, 0.0, 0.0], [0.0, 11.106, 0.0], [0.0, 0.0, 31.146]], "sites_fractional": [["Si", 0.9748, 0.9781, 0.4518], ["Ge", 0.2566, 0.26, 0.4407], ["Si", 0.0296, 0.4958, 0.4479], ["Ge", 0.2182, 0.7246, 0.4431], ["Si", 0.518, 0.0119, 0.4474], ["Ge", 0.7144, 0.2338, 0.4446], ["Si", 0.4742, 0.4755, 0.4443], ["Ge", 0.7779, 0.7621, 0.4435], ["Si", 0.1214, 0.3726, 0.3969], ["Ge", 0.3783, 0.1142, 0.4019], ["Si", 0.108, 0.8724, 0.4032], ["Ge", 0.3767, 0.6251, 0.402], ["Si", 0.613, 0.374, 0.3996], ["Ge", 0.8728, 0.1196, 0.4053], ["Si", 0.6236, 0.8728, 0.4037], ["Ge", 0.8876, 0.6116, 0.4035], ["Si", 0.9968, 0.2439, 0.3572], ["Ge", 0.2412, 0.9945, 0.3581], ["Si", 0.9986, 0.7453, 0.3565], ["Ge", 0.249, 0.5005, 0.3553], ["Si", 0.4965, 0.2456, 0.3559], ["Ge", 0.7448, 0.9995, 0.3573], ["Si", 0.5031, 0.7494, 0.3577], ["Ge", 0.7462, 0.4994, 0.3577], ["Si", 0.1223, 0.125, 0.312], ["Ge", 0.3778, 0.375, 0.312], ["Si", 0.1223, 0.625, 0.312], ["Ge", 0.3778, 0.875, 0.312], ["Si", 0.6223, 0.125, 0.312], ["Ge", 0.8778, 0.375, 0.312], ["Si", 0.6223, 0.625, 0.312], ["Ge", 0.8778, 0.875, 0.312], ["Si", 0.0027, 0.0, 0.2674], ["Ge", 0.2472, 0.25, 0.2674], ["Si", 0.0027, 0.5, 0.2674], ["Ge", 0.2472, 0.75, 0.2674], ["Si", 0.5027, 0.0, 0.2674], ["Ge", 0.7472, 0.25, 0.2674], ["Si", 0.5027, 0.5, 0.2674], ["Ge", 0.7472, 0.75, 0.2674], ["Si", 0.1223, 0.375, 0.2229], ["Ge", 0.3778, 0.125, 0.2229], ["Si", 0.1223, 0.875, 0.2229], ["Ge", 0.3778, 0.625, 0.2229], ["Si", 0.6223, 0.375, 0.2229], ["Ge", 0.8778, 0.125, 0.2229], ["Si", 0.6223, 0.875, 0.2229], ["Ge", 0.8778, 0.625, 0.2229], ["Si", 0.0027, 0.25, 0.1783], ["Ge", 0.2472, 0.0, 0.1783], ["Si", 0.0027, 0.75, 0.1783], ["Ge", 0.2472, 0.5, 0.1783], ["Si", 0.5027, 0.25, 0.1783], ["Ge", 0.7472, 0.0, 0.1783], ["Si", 0.5027, 0.75, 0.1783], ["Ge", 0.7472, 0.5, 0.1783], ["Si", 0.1223, 0.125, 0.1337], ["Ge", 0.3778, 0.375, 0.1337], ["Si", 0.1223, 0.625, 0.1337], ["Ge", 0.3778, 0.875, 0.1337], ["Si", 0.6223, 0.125, 0.1337], ["Ge", 0.8778, 0.375, 0.1337], ["Si", 0.6223, 0.625, 0.1337], ["Ge", 0.8778, 0.875, 0.1337], ["Si", 0.0026, 0.0039, 0.0907], ["Ge", 0.2514, 0.244, 0.088], ["Si", 0.9999, 0.5068, 0.0891], ["Ge", 0.2528, 0.7428, 0.0898], ["Si", 0.5055, 0.0019, 0.0871], ["Ge", 0.7473, 0.249, 0.0898], ["Si", 0.5026, 0.5044, 0.0891], ["Ge", 0.7455, 0.7487, 0.0852], ["Si", 0.1218, 0.3777, 0.0487], ["Ge", 0.3925, 0.1313, 0.0391], ["Si", 0.1277, 0.8758, 0.0508], ["Ge", 0.3868, 0.6304, 0.0411], ["Si", 0.6242, 0.379, 0.0468], ["Ge", 0.8846, 0.1325, 0.0454], ["Si", 0.6176, 0.8772, 0.039], ["Ge", 0.8857, 0.631, 0.0383], ["Si", 0.9855, 0.2816, 0.0038], ["Ge", 0.2677, 0.9763, 0.0057], ["Si", 0.9966, 0.7897, 0.0017], ["Ge", 0.2673, 0.4769, 0.0043], ["Si", 0.4931, 0.2891, 0.9976], ["Ge", 0.7747, 0.9923, 0.0013], ["Si", 0.4795, 0.772, 0.9917], ["Ge", 0.7674, 0.476, 0.9989], ["Lu", 0.2297, 0.8612, 0.9109], ["O", 0.993, 0.5171, 0.701], ["Ta", 0.6567, 0.3432, 0.9058], ["O", 0.1854, 0.0077, 0.9572], ["Lu", 0.1821, 0.5661, 0.7019], ["O", 0.2452, 0.4086, 0.7485], ["O", 0.8097, 0.226, 0.7094], ["O", 0.4489, 0.9578, 0.488], ["O", 0.6582, 0.4781, 0.8637], ["O", 0.6999, 0.4307, 0.5806], ["O", 0.7509, 0.8263, 0.7407], ["Ta", 0.9647, 0.5643, 0.8327], ["O", 0.7466, 0.6938, 0.4943], ["Ta", 0.3781, 0.8517, 0.5338], ["O", 0.3172, 0.2581, 0.5847], ["O", 0.162, 0.6753, 0.6398], ["O", 0.8759, 0.6543, 0.6425], ["O", 0.6827, 0.2783, 0.7978], ["Ta", 0.8415, 0.7648, 0.5426], ["O", 0.28, 0.678, 0.8906], ["O", 0.9963, 0.9271, 0.6243], ["Ta", 0.6291, 0.7751, 0.7858], ["O", 0.367, 0.8594, 0.8182], ["O", 0.7696, 0.9871, 0.6634], ["Ta", 0.9371, 0.7538, 0.9072], ["O", 0.3837, 0.9979, 0.5706], ["Lu", 0.8549, 0.0497, 0.6032], ["O", 0.1994, 0.5079, 0.9529], ["O", 0.3142, 0.2842, 0.8113], ["O", 0.8331, 0.8868, 0.9005], ["O", 0.8254, 0.6821, 0.9434], ["O", 0.528, 0.4542, 0.7754], ["O", 0.8494, 0.6723, 0.86], ["O", 0.4164, 0.2264, 0.7407], ["O", 0.3845, 0.5389, 0.6982], ["O", 0.5422, 0.8793, 0.6817], ["O", 0.7501, 0.6595, 0.5762], ["O", 0.1825, 0.4963, 0.5469], ["O", 0.2164, 0.2518, 0.4961], ["Lu", 0.3963, 0.0931, 0.6922], ["O", 0.7799, 0.4088, 0.6627], ["O", 0.1211, 0.6048, 0.4624], ["O", 0.5944, 0.9572, 0.7782], ["O", 0.2727, 0.7925, 0.4904], ["Ta", 0.3609, 0.2576, 0.8705], ["O", 0.2128, 0.4495, 0.6353], ["O", 0.6956, 0.4812, 0.9457], ["O", 0.6452, 0.0277, 0.8663], ["O", 0.8792, 0.3654, 0.9841], ["Ta", 0.1518, 0.3208, 0.7997], ["O", 0.7357, 0.2127, 0.6204], ["O", 0.4171, 0.9194, 0.9034], ["O", 0.616, 0.1134, 0.4608], ["Ta", 0.1752, 0.2792, 0.6267], ["O", 0.5065, 0.1598, 0.6387], ["O", 0.5935, 0.7882, 0.8469], ["O", 0.2886, 0.7461, 0.5729], ["O", 0.9845, 0.4035, 0.4839], ["Ta", 0.2129, 0.532, 0.8941], ["O", 0.0634, 0.7656, 0.9549], ["O", 0.7971, 0.9111, 0.5623], ["O", 0.7578, 0.0577, 0.9497], ["O", 0.3222, 0.9534, 0.7293], ["Ta", 0.7006, 0.2699, 0.5542], ["Lu", 0.5153, 0.6791, 0.6852], ["Lu", 0.8643, 0.6545, 0.7261], ["Lu", 0.3456, 0.3827, 0.5283], ["O", 0.4306, 0.0985, 0.8368], ["O", 0.1956, 0.0297, 0.8732], ["O", 0.0273, 0.0631, 0.4884], ["Ta", 0.7064, 0.4417, 0.797], ["O", 0.5733, 0.6081, 0.6236], ["O", 0.2361, 0.7049, 0.745], ["Ta", 0.6769, 0.2547, 0.6738], ["O", 0.6927, 0.6205, 0.6906], ["O", 0.4003, 0.5236, 0.5762], ["O", 0.7771, 0.2384, 0.8923], ["O", 0.1178, 0.9159, 0.7893], ["O", 0.0932, 0.1608, 0.8093], ["O", 0.715, 0.6291, 0.7887], ["O", 0.5136, 0.7648, 0.5392], ["O", 0.3679, 0.3763, 0.455], ["Ta", 0.7348, 0.5583, 0.6332], ["Ta", 0.6705, 0.9523, 0.7075], ["O", 0.0336, 0.2947, 0.6666], ["O", 0.896, 0.8898, 0.9909], ["Ta", 0.4912, 0.9421, 0.8538], ["Lu", 0.026, 0.2374, 0.518], ["Ta", 0.4232, 0.4013, 0.7338], ["O", 0.0571, 0.8513, 0.8718], ["O", 0.577, 0.2687, 0.9554], ["Ta", 0.9303, 0.3588, 0.7083], ["O", 0.8542, 0.1909, 0.5512], ["O", 0.8006, 0.4494, 0.7469], ["Lu", 0.5771, 0.5872, 0.5507], ["O", 0.5127, 0.2912, 0.5465], ["O", 0.5025, 0.7259, 0.7545], ["O", 0.8808, 0.0199, 0.8321], ["O", 0.0241, 0.3303, 0.7577], ["O", 0.545, 0.7157, 0.9508], ["O", 0.1659, 0.2792, 0.8771], ["O", 0.3235, 0.1801, 0.9222], ["Ta", 0.0495, 0.0078, 0.8361], ["O", 0.0448, 0.602, 0.8891], ["O", 0.5292, 0.282, 0.8724], ["O", 0.7226, 0.3084, 0.4953], ["Ta", 0.4604, 0.1482, 0.5814], ["Ta", 0.1434, 0.1507, 0.9179], ["O", 0.982, 0.6402, 0.782], ["Ta", 0.0117, 0.7668, 0.6384], ["Ta", 0.2646, 0.8509, 0.7698], ["O", 0.9853, 0.7305, 0.5693], ["Ta", 0.2485, 0.5833, 0.5898], ["O", 0.0772, 0.2206, 0.5839], ["O", 0.8878, 0.8665, 0.4719], ["O", 0.2491, 0.1703, 0.6628], ["O", 0.0026, 0.7711, 0.6974], ["O", 0.8648, 0.434, 0.828], ["O", 0.0692, 0.2312, 0.965], ["Lu", 0.6715, 0.6497, 0.904], ["O", 0.5495, 0.3605, 0.6909], ["O", 0.354, 0.85, 0.9811], ["O", 0.5032, 0.5126, 0.4932], ["O", 0.6208, 0.1116, 0.5624], ["Lu", 0.5525, 0.1496, 0.7848], ["O", 0.3462, 0.4299, 0.882], ["O", 0.6058, 0.1159, 0.7138], ["O", 0.1263, 0.4704, 0.8322], ["Ta", 0.8005, 0.0541, 0.8898], ["O", 0.3813, 0.3759, 0.9853], ["O", 0.9882, 0.0929, 0.8961]]}, "definitions": "The barrier for holes is the channel's valence edge less the insulator's, and that for electrons is the insulator's conduction edge less the channel's. By our own rule, the glass's valence edge passes over one filled level for every 20 anions, which in oxides usually puts it 0.2 to 0.7 eV under the highest, and with nitrogen can put it further. Its conduction edge passes over up to as many empty levels that are spread over fewer than ten atoms.", "run_times": ["r²SCAN and HSE06 on the channel's crystal in our DFT code (8 atoms): 40 s on 16 vCPUs (AMD EPYC).", "melt, quench and vibrations of the glass with PET-MAD, 5 runs (96 atoms): 981 to 3,598 s each on 4 vCPUs (AMD EPYC, Intel Xeon).", "r²SCAN relaxation of the glass in our DFT code, 5 runs (96 atoms): 207 to 606 s each on 16 vCPUs (AMD EPYC, Intel Xeon).", "levels of the glass in our DFT code, once with HSE06 and twice with dielectric-dependent PBE0, 5 runs (96 atoms): 291 to 704 s each on 16 vCPUs (AMD EPYC, Intel Xeon).", "melt and quench of the insulator on the channel with PET-MAD, 10 runs (219 atoms): 539 to 1,274 s each on 16 vCPUs (Intel Xeon).", "r²SCAN relaxation of the stack in our DFT code, 10 runs (219 atoms): 203 to 470 s each on 16 vCPUs (AMD EPYC, Intel Xeon).", "melt, quench and vibrations of the glass with PET-MAD, with no result as it passed its time limit: 14,404 s on 4 vCPUs (Intel Xeon)."]}